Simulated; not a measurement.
{"formula": "PbZnTi2O6", "space_group": "C2/c", "property": "spin–orbit splittings at the band edges", "method": {"name": "r²SCAN with spin–orbit coupling", "program": "dft", "known_error": "In our tests on 11 semiconductors with no atom heavier than tellurium, r²SCAN's split-off energies were typically 5% under the measured ones (in Carrier and Wei, arXiv:cond-mat/0403409), while its gaps are usually too narrow, and its spin splittings have had only one test against measurement (Sakano et al., arXiv:1205.3005)."}, "notes": ["The bands, and so the gap, were made self-consistent with spin–orbit coupling, with no atom moved.", "The crystal has an inversion, which with time reversal keeps every level twofold, so no band's spins are split.", "Coordinates of k are in the reciprocal axes of the conventional cell.", "The remaining notes are on the crystal's structure and ground state.", "In a wide-gap oxide of Ti, V, Nb, Ta, Mo or W, the gap in r²SCAN is typically 0 to 15% below the measured edge of absorption, by our tests."], "values": {"r²SCAN_gap_without_the_coupling_eV": 3.01, "r²SCAN_gap_with_the_coupling_eV": 2.93, "valence_top_at": "Γ", "conduction_bottom_at": "near k = (0.81, 0.02, −0.19)", "valence_spin_splitting_meV": 0, "valence_spin_splitting_coefficient_α_eV_Å": 0, "conduction_spin_splitting_meV": 0, "conduction_spin_splitting_coefficient_α_eV_Å": 0}, "structure": {"cell": {"a": 9.214, "b": 11.103, "c": 6.312, "beta": 114.51}, "sites": [["Pb", "4e", 0, 0.1007, 0.25], ["Zn", "4e", 0, 0.7979, 0.25], ["Ti", "8f", 0.1428, 0.4229, 0.1679], ["O", "8f", 0.0984, 0.2764, 0.0496], ["O", "8f", 0.1157, 0.4554, 0.4501], ["O", "8f", 0.1368, 0.0766, 0.6924]], "relaxed_in": "r²SCAN", "starting_structure": "a calculated one from the Alexandria database"}, "ground_state": {"method": "r²SCAN", "program": "dft", "energy_above_hull_meV_per_atom": 70, "magnetic_order": "none"}, "notes_on_the_results": {"notes": ["Without the coupling, neither edge is a threefold level that lies clear of the other bands, so no split-off energy is given."]}, "run_times": {"this_property": ["r²SCAN+SOC single point with band energies (20 atoms, 36 k-points, with a search for the band edges over many further k-points): 17 s on 16 vCPUs (Intel Xeon)."]}}